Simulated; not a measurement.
{"conductor": "HfN (rock salt)", "space_group": "Fm-3m (225)", "shape": "a free-standing (100) film", "atoms_in_the_bare_cut's_repeat": "Hf13N13", "nominal_thickness_nm_at_r²SCAN's_lattice": 2.93, "series": ["The (100) films of HfN (rock salt)", "Conductors' bare films of about 3 nm in thickness"], "about": "The ballistic conductance counts the channels that are open along the current, with the atoms at rest. It's the most that this perfect periodic structure could pass, with ideal contacts, and isn't a resistivity: a real line conducts far less once it's longer than a mean free path, and roughness can scatter its surface's states most.", "method": "Plane-wave PAW DFT in VASP, in r²SCAN, PBEsol, RPBE and PBEsol+SOC, at 450 eV, with the datasets N and Hf_pv, about 15 Å of vacuum and no dipole correction. The structure is r²SCAN's, and in PBEsol and RPBE it's scaled evenly to that method's own bulk volume, without being relaxed again. PBEsol+SOC adds spin–orbit coupling to PBEsol's converged potential, without further self-consistency. The self-consistent run, which gives the work function, has a Gaussian smearing of 0.06 eV, and k-points that span 60 Å or more. In its fixed potential we took the bands and their slopes at 120 k-points in r²SCAN. Our own script then continued each level linearly across its cell of that mesh, found the chemical potential at 300 K, and averaged the number of open channels over the electrons' energies. The bulk's values are calculated likewise, along the same direction. The nominal thickness is that of a layer that holds the conductor's atoms at the bulk's mean volume for an atom. The excess energy is at 0 K, over as much of the bulk crystal as its atoms make. 1 fΩ m² is 10⁻¹⁵ Ω m², and one quantum is 77.5 µS.", "structure_found_by": "It's a flat cut through the crystal. It keeps r²SCAN's bulk lattice along its plane, in the shortest repeat. PBEsol relaxed all its atoms, both as cut and from a shaken start with no symmetry. The shaken one ended no lower, to within 8 meV, so r²SCAN then relaxed the other. Longer repeats and other packings weren't searched, so it needn't be the lowest form, and a real film might reconstruct or break up. r²SCAN's relaxation has 0.1 eV of smearing, and k-points that span 40 Å or more. With those it also tried a start with parallel moments and one with mixed signs. No moment of 0.1 μB stayed that lowers the cell by 3 meV, so the final runs start with no spin.", "tests": "Our sums gave free electrons' exact conductance within 1% in one, two and three dimensions, but they can miscount at a node or a small gap, usually upwards, unless the mesh there is very fine. Several metals' bulk conductances are within about 1% of those that a second code, our DFT code, gave by another method, and CoSi's and CuAl2's within 3%. A finer mesh moved most tested bulks' by at most about 1%. In seven films, of Cu, Ru, Mo, NiAl, MoP, CoSi and NbAs, a cutoff of 600 eV, 5 Å more vacuum, denser k-points or a finer mesh for the bands moved r²SCAN's conductance by at most 1.1%, its excess energy by 0.4% and its work function by 0.03 eV (0.7%). ", "lab_check": "The conductance hasn't been checked against measurements. The work functions missed our check, on 24 clean faces of ten elements, in films of 1.5 nm or more, against Derry, Kern and Worth's recommended values (as arXiv:1902.07811 quotes them). On average r²SCAN's were 0.28 eV (5.9%) off, PBEsol's 0.20 eV (4.2%) and RPBE's 0.41 eV (8.7%), mostly too low, where our mark was 5%. Their changes between faces were 38 to 43% off, against a mark of 35%, though about 89% had the right sign.", "results": {"r²SCAN": {"ballistic_conductance_along": {"[011]": {"in_quanta_of_2e2_over_h_per_nm_of_width": 38.3, "per_area_of_the_cross_section_per_fOhm_m2": 1.01, "the_bulk's_per_fOhm_m2": 1.15, "over_the_bulk's": 0.877, "quanta_with_the_chemical_potential_shifted_by_eV": {"-0.2": 35.5, "-0.1": 37.4, "+0.1": 38.5, "+0.2": 39.6}, "conductivity_over_the_bulk's_if_all_states_had_one_lifetime": 0.786}, "[001]": {"in_quanta_of_2e2_over_h_per_nm_of_width": 35.4, "per_area_of_the_cross_section_per_fOhm_m2": 0.936, "the_bulk's_per_fOhm_m2": 1.07, "over_the_bulk's": 0.874, "quanta_with_the_chemical_potential_shifted_by_eV": {"-0.2": 33.8, "-0.1": 34.9, "+0.1": 35.3, "+0.2": 36.1}, "conductivity_over_the_bulk's_if_all_states_had_one_lifetime": 0.786}}, "density_of_states_at_the_chemical_potential_per_eV_and_atom_of_the_conductor": 0.289, "the_bulk's_density_of_states": 0.293, "work_function_eV": 2.13, "excess_energy_eV_per_atom": 0.081, "excess_energy_per_nominal_surface_J_m2": 1.65}, "PBEsol": {"lengths_scaled_by": 0.9955, "ballistic_conductance_along": {"[011]": {"in_quanta_of_2e2_over_h_per_nm_of_width": 39.0, "per_area_of_the_cross_section_per_fOhm_m2": 1.04, "the_bulk's_per_fOhm_m2": 1.17, "over_the_bulk's": 0.886, "quanta_with_the_chemical_potential_shifted_by_eV": {"-0.2": 36.7, "-0.1": 38.4, "+0.1": 39.6, "+0.2": 40.6}, "conductivity_over_the_bulk's_if_all_states_had_one_lifetime": 0.802}, "[001]": {"in_quanta_of_2e2_over_h_per_nm_of_width": 35.9, "per_area_of_the_cross_section_per_fOhm_m2": 0.955, "the_bulk's_per_fOhm_m2": 1.08, "over_the_bulk's": 0.886, "quanta_with_the_chemical_potential_shifted_by_eV": {"-0.2": 34.5, "-0.1": 35.5, "+0.1": 36.2, "+0.2": 36.7}, "conductivity_over_the_bulk's_if_all_states_had_one_lifetime": 0.802}}, "density_of_states_at_the_chemical_potential_per_eV_and_atom_of_the_conductor": 0.291, "the_bulk's_density_of_states": 0.297, "work_function_eV": 2.36, "excess_energy_eV_per_atom": 0.083, "excess_energy_per_nominal_surface_J_m2": 1.72}, "RPBE": {"lengths_scaled_by": 1.0108, "ballistic_conductance_along": {"[011]": {"in_quanta_of_2e2_over_h_per_nm_of_width": 38.3, "per_area_of_the_cross_section_per_fOhm_m2": 1.0, "the_bulk's_per_fOhm_m2": 1.13, "over_the_bulk's": 0.886, "quanta_with_the_chemical_potential_shifted_by_eV": {"-0.2": 35.6, "-0.1": 36.8, "+0.1": 38.4, "+0.2": 39.9}, "conductivity_over_the_bulk's_if_all_states_had_one_lifetime": 0.792}, "[001]": {"in_quanta_of_2e2_over_h_per_nm_of_width": 35.0, "per_area_of_the_cross_section_per_fOhm_m2": 0.916, "the_bulk's_per_fOhm_m2": 1.04, "over_the_bulk's": 0.879, "quanta_with_the_chemical_potential_shifted_by_eV": {"-0.2": 33.3, "-0.1": 33.9, "+0.1": 35.2, "+0.2": 36.4}, "conductivity_over_the_bulk's_if_all_states_had_one_lifetime": 0.792}}, "density_of_states_at_the_chemical_potential_per_eV_and_atom_of_the_conductor": 0.311, "the_bulk's_density_of_states": 0.315, "work_function_eV": 2.12, "excess_energy_eV_per_atom": 0.063, "excess_energy_per_nominal_surface_J_m2": 1.26}, "PBEsol+SOC": {"lengths_scaled_by": 0.9955, "ballistic_conductance_along": {"[011]": {"in_quanta_of_2e2_over_h_per_nm_of_width": 38.0, "per_area_of_the_cross_section_per_fOhm_m2": 1.01, "the_bulk's_per_fOhm_m2": 1.15, "over_the_bulk's": 0.88, "quanta_with_the_chemical_potential_shifted_by_eV": {"-0.2": 35.8, "-0.1": 37.2, "+0.1": 38.6, "+0.2": 39.7}, "conductivity_over_the_bulk's_if_all_states_had_one_lifetime": 0.799}, "[001]": {"in_quanta_of_2e2_over_h_per_nm_of_width": 35.1, "per_area_of_the_cross_section_per_fOhm_m2": 0.932, "the_bulk's_per_fOhm_m2": 1.05, "over_the_bulk's": 0.889, "quanta_with_the_chemical_potential_shifted_by_eV": {"-0.2": 33.3, "-0.1": 34.4, "+0.1": 35.3, "+0.2": 36.0}, "conductivity_over_the_bulk's_if_all_states_had_one_lifetime": 0.799}}, "density_of_states_at_the_chemical_potential_per_eV_and_atom_of_the_conductor": 0.281, "the_bulk's_density_of_states": 0.295}}, "agreement_on_the_conductance_per_area": {"[011]": {"range_across_methods_as_percent_of_their_mean": 3, "it_is": "below the bulk's in every method"}, "[001]": {"range_across_methods_as_percent_of_their_mean": 4, "it_is": "below the bulk's in every method"}}, "inside_the_film": {"about": "In r²SCAN. The shares of the conductance along [011] weigh each state by its projections on the atoms' spheres, which favour d orbitals.", "layers": 13, "spacings_of_the_top_layers_in_the_bulk_and_here_A": [[2.253, 2.236], [2.253, 2.257], [2.253, 2.252]], "percent_of_the_conductance_by_layer_from_the_top": [["HfN", 7.1], ["HfN", 8.7], ["HfN", 7.2], ["HfN", 7.8], ["HfN", 7.7], ["HfN", 7.4], ["HfN", 8.0], ["HfN", 7.4], ["HfN", 7.7], ["HfN", 7.8], ["HfN", 7.2], ["HfN", 8.7], ["HfN", 7.1]]}, "structure_in_r²SCAN": {"repeat_A": [[3.1866, 0.0, 0.0], [0.0, 3.1866, 0.0]], "currents'_directions": {"[011]": [1.0, 0.0, 0.0], "[001]": [0.707, 0.707, 0.0]}, "atoms_A": [["N", 1.593, 1.593, 7.383], ["Hf", 0.0, 0.0, 7.578], ["N", 0.0, 0.0, 9.707], ["Hf", 1.593, 1.593, 9.726], ["N", 1.593, 1.593, 12.0], ["Hf", 0.0, 0.0, 11.947], ["N", 0.0, 0.0, 14.196], ["Hf", 1.593, 1.593, 14.255], ["N", 1.593, 1.593, 16.512], ["Hf", 0.0, 0.0, 16.465], ["N", 0.0, 0.0, 18.728], ["Hf", 1.593, 1.593, 18.755], ["N", 1.593, 1.593, 21.0], ["Hf", 0.0, 0.0, 21.0], ["N", 0.0, 0.0, 23.272], ["Hf", 1.593, 1.593, 23.245], ["N", 1.593, 1.593, 25.488], ["Hf", 0.0, 0.0, 25.535], ["N", 0.0, 0.0, 27.804], ["Hf", 1.593, 1.593, 27.745], ["N", 1.593, 1.593, 30.0], ["Hf", 0.0, 0.0, 30.053], ["N", 0.0, 0.0, 32.293], ["Hf", 1.593, 1.593, 32.274], ["N", 1.593, 1.593, 34.617], ["Hf", 0.0, 0.0, 34.422]]}, "run_times": ["r²SCAN relaxation of a bulk crystal, in VASP, 2 runs (2 atoms): 39 to 47 s each on 16 vCPUs (AMD EPYC, Intel Xeon).", "r²SCAN bands of a bulk crystal, in VASP (2 atoms): 215 s on 16 vCPUs (AMD EPYC).", "PBEsol relaxation of a bulk crystal, in VASP, 2 runs (2 atoms): 14 to 15 s each on 16 vCPUs (AMD EPYC, Intel Xeon).", "PBEsol bands of a bulk crystal, in VASP (2 atoms): 119 s on 16 vCPUs (AMD EPYC).", "RPBE relaxation of a bulk crystal, in VASP, 2 runs (2 atoms): 7 to 13 s each on 16 vCPUs (AMD EPYC).", "RPBE bands of a bulk crystal, in VASP (2 atoms): 96 s on 16 vCPUs (Intel Xeon).", "PBEsol bands with spin–orbit coupling of a bulk crystal, in VASP (2 atoms): 427 s on 16 vCPUs (Intel Xeon).", "PBEsol relaxation of a film, in VASP, 2 runs (26 atoms): 955 to 5,258 s each on 16 vCPUs (AMD EPYC, Intel Xeon).", "r²SCAN relaxation of a film, in VASP (26 atoms): 3,148 s on 16 vCPUs (AMD EPYC).", "r²SCAN single point of a film, in VASP, 2 runs (26 atoms): 2,050 to 2,190 s each on 16 vCPUs (AMD EPYC).", "r²SCAN bands of a film, in VASP (26 atoms): 4,961 s on 16 vCPUs (AMD EPYC).", "r²SCAN single point of a bulk crystal, in VASP (2 atoms): 93 s on 16 vCPUs (AMD EPYC).", "PBEsol bands of a film, in VASP (26 atoms): 1,460 s on 16 vCPUs (AMD EPYC).", "PBEsol single point of a bulk crystal, in VASP (2 atoms): 36 s on 16 vCPUs (AMD EPYC).", "RPBE bands of a film, in VASP (26 atoms): 1,376 s on 16 vCPUs (Intel Xeon).", "RPBE single point of a bulk crystal, in VASP (2 atoms): 34 s on 16 vCPUs (Intel Xeon).", "PBEsol bands with spin–orbit coupling of a film, in VASP (26 atoms): 4,475 s on 16 vCPUs (AMD EPYC)."]}